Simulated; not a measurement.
{"formula": "Na6PbO5", "space_group": "I4mm", "property": "elastic stiffness", "method": {"name": "r²SCAN, from the stresses under strains of about 1% with the atoms relaxed, at 0 K", "program": "dft", "known_error": "In our tests of r²SCAN on semiconductors and insulators without moments, the bulk modulus was typically 6% from the measured one (167 crystals), and the shear modulus 4%, mostly too high (57)."}, "notes": ["The constants are the independent ones, in Voigt's notation, with x along a and y in the plane of a and b.", "The first three moduli are a polycrystal's, as Hill's means of Reuss's and Voigt's bounds, and they give the sound speeds and the Debye temperature. The hydrostatic bulk modulus is a single crystal's, in the limit of zero pressure. The minimum conductivity is Cahill's estimate of what vibrations alone would carry in the same solid fully disordered, at high temperature, and isn't the crystal's.", "An elastically stable crystal can still have unstable vibrations.", "The values leave out spin–orbit coupling.", "The remaining notes are on the crystal's structure and ground state.", "The gap in r²SCAN is typically 20 to 30% too narrow, by our tests."], "values": {"bulk_modulus_GPa": 67.9, "shear_modulus_GPa": 36.4, "young_modulus_GPa": 92.7, "poisson_ratio": 0.27, "elastically_stable": true, "elastic_constants_GPa": {"C11": 119, "C12": 53.6, "C13": 41.9, "C33": 102, "C44": 34.3, "C66": 47.9}, "density_g_per_cm3": 4.3, "hydrostatic_bulk_modulus_GPa": 67.5, "bulk_modulus_bounds_GPa": [67.5, 68.4], "shear_modulus_bounds_GPa": [36.0, 36.8], "universal_anisotropy_index": 0.13, "bulk_over_shear_modulus": 1.86, "young_moduli_along_x_y_z_GPa": [89.2, 89.2, 81.4], "linear_compressibilities_along_x_y_z_per_TPa": [4.25, 4.25, 6.33], "longitudinal_sound_speed_km_per_s": 5.2, "transverse_sound_speed_km_per_s": 2.91, "mean_sound_speed_km_per_s": 3.24, "debye_temperature_K": 403, "minimum_lattice_thermal_conductivity_W_per_m_K": 1.1}, "structure": {"cell": {"a": 7.71, "c": 5.522}, "sites": [["Na", "4b", 0, 0.5, 0], ["Na", "8c", 0.1986, 0.1986, 0.098], ["Pb", "2a", 0, 0, 0.6578], ["O", "2a", 0, 0, 0.2748], ["O", "8d", 0.2725, 0, 0.7603]], "relaxed_in": "r²SCAN", "starting_structure": "a calculated one from the Materials Project"}, "ground_state": {"method": "r²SCAN", "program": "dft", "energy_above_hull_meV_per_atom": 0, "magnetic_order": "none"}, "run_times": {"this_property": ["r²SCAN relaxation in a fixed cell for the elastic constants, 2 runs (12 atoms, 108 k-points, 4 steps): 14 s each on 16 vCPUs (AMD EPYC).", "r²SCAN relaxation in a fixed cell for the elastic constants, 3 runs (12 atoms, 108 k-points): from 13 s (1 step) to 24 s (4 steps) on 4 vCPUs (AMD EPYC), summing to 60 s.", "Together these used 11 vCPU-minutes."]}}